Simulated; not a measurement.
{"formula": "AgScSe2", "space_group": "P-3m1", "property": "self-trapping of a carrier as a small polaron", "of": {"carrier": "hole"}, "method": {"name": "r²SCAN supercell at one k-point, searched from several distortions in PBEsol, with the carrier's self-interaction avoided by taking its energy from an orbital of the distorted, neutral cell and its forces from a run with a twentieth of it", "program": "VASP 6.6.1, with our DFT code for the permittivities", "known_error": "In 34 cases in oxides and halides, of which only three were free holes, it agreed with measurement on whether a carrier traps itself."}, "notes": ["A starting distortion around a single atom was calculated for Se and Ag, and for no other element.", "The remaining notes are on the crystal's structure and ground state.", "r²SCAN puts Cu's and Ag's filled d levels too high, so such a compound's gap is typically 0.6 to 1.1 eV too narrow, and can close."], "values": {"trapping_energy_eV": 0.0}, "structure": {"cell": {"a": 3.896, "c": 6.627}, "sites": [["Ag", "1a", 0, 0, 0], ["Sc", "1b", 0, 0, 0.5], ["Se", "2d", "1/3", "2/3", 0.2683]], "relaxed_in": "r²SCAN", "starting_structure": "a calculated one from the Materials Project"}, "ground_state": {"method": "r²SCAN", "program": "our DFT code", "energy_above_hull_meV_per_atom": 0, "magnetic_order": "none"}, "notes_on_the_results": {"notes": ["The supercell has 48 atoms, and its images lie 10.2 Å apart. In that cell, at one mean-value k-point, away from Γ, VASP relaxed four starting distortions with PBEsol, in which none bound the hole, and then the likeliest of them with r²SCAN. In r²SCAN, at that k-point, the undistorted cell's highest filled orbital is 64% on Se and 32% on Ag, counting only what lies within spheres about the atoms.", "No self-trapped hole was found. From the likeliest starting structure it spread too far to count as localised in both functionals, even when the forces that it exerts on the atoms were artificially increased. So the trapping energy is given as 0. A large polaron, wider than the cell, isn't ruled out."]}, "run_times": {"this_property": ["Our DFT code, r²SCAN single point (4 atoms, 144 k-points): 5 s on 4 vCPUs (AMD EPYC).", "Our DFT code, r²SCAN DFPT Γ-point phonons, permittivity and Born charges with their ground state (4 atoms, 196 k-points, 405-point k-mesh for the density and further k-points of its own for the field's response): 72 s on 4 vCPUs (AMD EPYC)."]}}